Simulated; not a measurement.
{"formula": "Ta4GeC2N", "space_group": "P-6m2", "property": "Bader charges", "method": {"name": "r²SCAN, with Bader's analysis of the density", "program": "our DFT code", "known_error": "In our tests on over 100 crystals, our DFT code's and VASP's mean charges of an element differed by 0.01 e in the median, and by about 0.3 e at most, in perchlorates, where our DFT code's match a calculation with all the electrons."}, "notes": ["Sites are numbered by element in the order of the structure's list, and are given only where an element's atoms differ by 0.05 e or more.", "A Bader charge is not an oxidation state: in a salt it's usually smaller, and in an alloy it also counts how the atoms share the space.", "Our own script averages the atoms' charges, and gives any maximum of the density on a bond between two like atoms of a non-metal or metalloid to those atoms.", "Electrons between the atoms, as in an electride, count as an atom's unless the density has a maximum there.", "The values leave out spin–orbit coupling."], "structure": {"cell": {"a": 3.182, "c": 11.514}, "sites": [["Ta", "2g", 0, 0, 0.375], ["Ta", "2h", "1/3", "2/3", 0.173], ["Ge", "1a", 0, 0, 0], ["C", "2i", "2/3", "1/3", 0.2732], ["N", "1d", "1/3", "2/3", 0.5]], "relaxed_in": "r²SCAN", "starting_structure": "a calculated one from the Open Quantum Materials Database"}, "values": {"mean_charges_e": {"Ta": 1.7, "Ge": -0.97, "C": -2.06, "N": -1.73}, "charges_of_unlike_sites_e": {"Ta1": 1.91, "Ta2": 1.49}, "mean_basin_volumes_Å3": {"Ta": 11.9, "Ge": 19.0, "C": 11.1, "N": 12.1}}, "ground_state": {"method": "r²SCAN", "program": "our DFT code", "energy_above_hull_meV_per_atom": 96, "magnetic_order": "none"}, "run_times": {"this_property": ["Our DFT code, r²SCAN single point with Bader charges (8 atoms, 1,280 k-points): 25 s on 4 vCPUs (AMD EPYC)."]}}